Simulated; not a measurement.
{"formula": "TaVO5", "space_group": "P2_1/c", "property": "spin–orbit splittings at the band edges", "method": {"name": "r²SCAN with spin–orbit coupling", "program": "dft", "known_error": "In our tests on 11 semiconductors with no atom heavier than tellurium, r²SCAN's split-off energies were typically 5% under the measured ones (in Carrier and Wei, arXiv:cond-mat/0403409), while its gaps are usually too narrow, and its spin splittings have had only one test against measurement (Sakano et al., arXiv:1205.3005)."}, "notes": ["The bands, and so the gap, were made self-consistent with spin–orbit coupling, with no atom moved.", "The crystal has an inversion, which with time reversal keeps every level twofold, so no band's spins are split.", "The remaining notes are on the crystal's structure and ground state.", "In our tests on thirteen oxides of pentavalent V, the gap in r²SCAN was from 13% narrower than the measured one to 30% wider, and more often wider."], "structure": {"cell": {"a": 13.778, "b": 5.53, "c": 13.901, "beta": 120.34}, "sites": [["Ta", "4e", 0.0587, 0.2472, 0.3578], ["Ta", "4e", 0.4413, 0.7486, 0.7991], ["V", "4e", 0.1544, 0.7406, 0.562], ["V", "4e", 0.3457, 0.2424, 0.9076], ["O", "4e", 0.0054, 0.5197, 0.2604], ["O", "4e", 0.0768, 0.7452, 0.1268], ["O", "4e", 0.1194, 0.5251, 0.9724], ["O", "4e", 0.128, 0.0237, 0.9925], ["O", "4e", 0.2045, 0.248, 0.3654], ["O", "4e", 0.2953, 0.7425, 0.1611], ["O", "4e", 0.3749, 0.522, 0.3669], ["O", "4e", 0.378, 0.0234, 0.3509], ["O", "4e", 0.423, 0.2371, 0.5499], ["O", "4e", 0.4971, 0.0192, 0.757]], "relaxed_in": "r²SCAN", "starting_structure": "a calculated one from the Materials Project"}, "values": {"r²SCAN_gap_without_the_coupling_eV": 2.62, "r²SCAN_gap_with_the_coupling_eV": 2.61, "valence_top_at": "Γ", "conduction_bottom_at": "Γ", "valence_spin_splitting_meV": 0, "valence_spin_splitting_coefficient_α_eV_Å": 0, "conduction_spin_splitting_meV": 0, "conduction_spin_splitting_coefficient_α_eV_Å": 0}, "ground_state": {"method": "r²SCAN", "program": "dft", "energy_above_hull_meV_per_atom": 0, "magnetic_order": "none"}, "notes_on_the_results": {"notes": ["Without the coupling, neither edge is a threefold level that lies clear of the other bands, so no split-off energy is given."]}, "run_times": {"this_property": ["r²SCAN+SOC single point with band energies (56 atoms, 12 k-points, with a search for the band edges over many further k-points): 63 s on 16 vCPUs (AMD EPYC)."]}}